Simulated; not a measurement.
{"material": "amorphous Zr₀.₉Al₀.₁O₁.₉₅ on 4H-SiC", "family": "amorphous insulators on GaN and silicon carbide", "design": {"channel": "4H-SiC", "host": "Zr", "guest": "Al", "share": 0.1, "nitrogen": 0}, "what": "one cell of amorphous Zr₀.₉Al₀.₁O₁.₉₅", "formula": "Al4Zr31O68", "method": "Quenched from the melt with the learned potential PET-MAD, which also gave the vibrations, and relaxed with its cell in r²SCAN (our DFT code). The gap with vibrations is from one snapshot, so its difference from the gap at rest is noisy. A gap is at Γ. It passes over one filled level for every 20 anions, and up to as many empty ones that are spread over fewer than ten atoms. The optical permittivity is from r²SCAN in VASP.", "check_against_measurements": {"summary": "Barriers for holes were compared with 18 photoemission values from three groups, mostly of simple oxides on GaN. A change of insulator within one group's values was 0.63 eV off, against 1.03 eV for predicting no change, but among the metal oxides alone it was hardly better than predicting no change. Barriers for electrons failed the same check (1.6 eV off, no better than no change), and oxynitrides, the interface's own dipole and the other properties are unchecked.", "properties": {"barrier for holes": {"bar": "missed, with an error in a change of 0.63 eV, where 0.5 was allowed and predicting no change gives 1.03", "least_change_taken_as_resolved": "0.65 eV"}}, "failed": {"barrier for electrons": "an error in a change of 1.63 eV, against a bar of 0.50 and 1.60 for predicting no change"}}, "known_limit": "Against 12 measured cases on GaN and SiC, ten of this method's conduction edges were within about 0.8 eV, as often high as low. MgO's was about 3 eV too low, and that of an oxide of Al and Ti 1.5 eV too high. So a change in the barrier for electrons between insulators was no better than predicting none.", "caveats": ["By our own rule, a cell is partly crystallised if its cations' strongest Bragg peak is over half a perfect crystal's. Glassy ones have 0.15 to 0.4 of it, and some lie between.", "The hybrid's gaps of these glasses can miss those of real films by about 2 eV either way. Silica's is 9.9 eV against a measured 8.9 (Afanas'ev and Stesmans, 2000), and MgO's barriers on GaN are 2.3 eV for holes and 0.1 for electrons, against a measured 1.2 and 2.8 (Supardan and colleagues, 2019)."], "quench_ps": 14.1, "partly_crystallised": false, "density_g_cm3": 5.002, "optical_permittivity_zz": 4.272, "gap_ev": {"r2scan": 4.23, "hse06": 5.308, "dielectric_dependent_pbe0": 5.923, "dielectric_dependent_pbe0_with_vibrations": 5.765}, "cations": {"Al": {"anions_around": 5.0, "median_bond_angstrom": 1.843}, "Zr": {"anions_around": 6.774, "median_bond_angstrom": 2.142}}, "largest_force_left_ev_angstrom": 0.037, "structure_from_learned_potential": {"lattice_angstrom": [[11.002, 0.0, 0.0], [0.0, 11.002, 0.0], [0.0, 0.0, 11.002]], "sites_fractional": [["Al", 0.2956, 0.265, 0.4013], ["O", 0.3621, 0.3084, 0.556], ["Zr", 0.1856, 0.2829, 0.005], ["Zr", 0.3702, 0.9893, 0.3768], ["Zr", 0.5989, 0.2102, 0.2615], ["Zr", 0.5021, 0.1913, 0.9964], ["O", 0.6568, 0.9151, 0.8508], ["O", 0.3023, 0.9246, 0.2186], ["O", 0.5292, 0.3259, 0.1342], ["O", 0.7159, 0.0952, 0.6777], ["O", 0.2444, 0.8811, 0.4529], ["O", 0.3969, 0.8734, 0.708], ["Zr", 0.1172, 0.7599, 0.3539], ["O", 0.4024, 0.5545, 0.9817], ["Zr", 0.2265, 0.8558, 0.636], ["O", 0.8849, 0.3028, 0.0709], ["O", 0.3145, 0.8017, 0.966], ["Zr", 0.5263, 0.998, 0.7414], ["O", 0.9281, 0.0827, 0.3591], ["Zr", 0.922, 0.2471, 0.2445], ["Al", 0.7893, 0.6231, 0.7797], ["Zr", 0.3178, 0.515, 0.5232], ["O", 0.5994, 0.5702, 0.1053], ["O", 0.6598, 0.692, 0.4552], ["O", 0.7583, 0.1613, 0.1979], ["O", 0.3403, 0.41, 0.3334], ["Zr", 0.3277, 0.6606, 0.8547], ["O", 0.0586, 0.7646, 0.5364], ["O", 0.8858, 0.5505, 0.5256], ["O", 0.4838, 0.0316, 0.5452], ["O", 0.5378, 0.3854, 0.8491], ["Zr", 0.8618, 0.1297, 0.9886], ["O", 0.8919, 0.5536, 0.0522], ["O", 0.0801, 0.6345, 0.216], ["Zr", 0.9906, 0.3911, 0.4993], ["Zr", 0.8735, 0.9335, 0.2302], ["O", 0.4488, 0.0324, 0.909], ["O", 0.2648, 0.0971, 0.0633], ["O", 0.9258, 0.7533, 0.3458], ["Zr", 0.5308, 0.7, 0.6152], ["Zr", 0.0371, 0.6321, 0.666], ["O", 0.861, 0.7525, 0.6942], ["Zr", 0.1525, 0.0624, 0.1967], ["O", 0.5002, 0.6735, 0.8011], ["O", 0.5171, 0.8782, 0.3566], ["Zr", 0.158, 0.4652, 0.2651], ["O", 0.9682, 0.0805, 0.1399], ["O", 0.68, 0.5927, 0.6641], ["O", 0.4492, 0.6309, 0.2717], ["O", 0.9184, 0.0232, 0.8338], ["Zr", 0.8883, 0.6043, 0.2157], ["Zr", 0.4008, 0.9264, 0.0594], ["O", 0.5586, 0.8268, 0.0909], ["O", 0.439, 0.1753, 0.3714], ["O", 0.2078, 0.5988, 0.3964], ["O", 0.6748, 0.1791, 0.9352], ["O", 0.724, 0.6978, 0.9095], ["Zr", 0.8408, 0.1307, 0.5126], ["O", 0.2567, 0.4383, 0.1179], ["O", 0.7318, 0.5514, 0.3039], ["O", 0.227, 0.1197, 0.356], ["Zr", 0.3653, 0.3292, 0.7603], ["Zr", 0.5887, 0.5568, 0.9267], ["O", 0.51, 0.0849, 0.1454], ["O", 0.1031, 0.4233, 0.9285], ["O", 0.7776, 0.7597, 0.1597], ["O", 0.1456, 0.3388, 0.42], ["O", 0.8724, 0.2652, 0.8298], ["O", 0.1203, 0.4901, 0.6], ["Zr", 0.8015, 0.9322, 0.7379], ["O", 0.0612, 0.8977, 0.2353], ["Zr", 0.8285, 0.7748, 0.5005], ["Al", 0.7029, 0.8287, 0.0098], ["O", 0.9748, 0.2304, 0.6055], ["Zr", 0.6074, 0.712, 0.2557], ["O", 0.1106, 0.2605, 0.1856], ["Zr", 0.9255, 0.4253, 0.9326], ["O", 0.0513, 0.169, 0.9434], ["O", 0.3469, 0.6892, 0.5789], ["O", 0.7989, 0.9552, 0.052], ["Zr", 0.5388, 0.2218, 0.5346], ["O", 0.17, 0.7203, 0.7578], ["O", 0.6651, 0.1114, 0.4323], ["Zr", 0.4328, 0.4866, 0.1634], ["O", 0.8463, 0.2974, 0.4174], ["O", 0.2047, 0.2466, 0.7778], ["O", 0.3585, 0.2911, 0.9448], ["O", 0.5976, 0.3455, 0.3916], ["O", 0.6822, 0.3322, 0.6039], ["O", 0.9717, 0.4371, 0.295], ["O", 0.6405, 0.8671, 0.6047], ["Al", 0.6183, 0.9518, 0.4608], ["O", 0.3278, 0.4994, 0.7242], ["O", 0.5052, 0.5299, 0.5253], ["Zr", 0.6862, 0.4923, 0.4797], ["O", 0.5044, 0.1943, 0.7259], ["O", 0.143, 0.0023, 0.6915], ["O", 0.8754, 0.9509, 0.5647], ["Zr", 0.6918, 0.295, 0.7849], ["O", 0.7445, 0.4662, 0.8587], ["O", 0.9362, 0.5578, 0.7929], ["Zr", 0.0559, 0.147, 0.7597], ["O", 0.749, 0.8974, 0.3724]]}, "structure_after_r2scan": {"lattice_angstrom": [[11.202, 0.079, -0.117], [0.079, 10.736, -0.14], [-0.117, -0.14, 11.111]], "sites_fractional": [["Al", 0.2948, 0.2628, 0.4004], ["O", 0.3589, 0.3034, 0.5547], ["Zr", 0.1896, 0.2812, 0.0084], ["Zr", 0.3665, 0.9845, 0.3789], ["Zr", 0.5948, 0.2059, 0.2605], ["Zr", 0.5174, 0.2065, 0.9882], ["O", 0.6589, 0.9168, 0.8447], ["O", 0.3075, 0.9286, 0.2152], ["O", 0.5331, 0.3319, 0.1367], ["O", 0.7216, 0.1035, 0.6757], ["O", 0.2452, 0.8772, 0.454], ["O", 0.3971, 0.8751, 0.7092], ["Zr", 0.1134, 0.7591, 0.3623], ["O", 0.4069, 0.5575, 0.9826], ["Zr", 0.2253, 0.854, 0.6364], ["O", 0.8837, 0.3016, 0.0705], ["O", 0.3248, 0.8094, 0.9595], ["Zr", 0.5248, 0.9974, 0.7405], ["O", 0.9166, 0.0816, 0.3599], ["Zr", 0.9159, 0.2478, 0.2438], ["Al", 0.7879, 0.6211, 0.7792], ["Zr", 0.3146, 0.5103, 0.5262], ["O", 0.6022, 0.5733, 0.1084], ["O", 0.6461, 0.6864, 0.4545], ["O", 0.7545, 0.1661, 0.2006], ["O", 0.338, 0.4085, 0.3344], ["Zr", 0.3351, 0.6621, 0.8514], ["O", 0.0674, 0.7656, 0.545], ["O", 0.8875, 0.559, 0.5241], ["O", 0.4847, 0.0319, 0.544], ["O", 0.5463, 0.3728, 0.8679], ["Zr", 0.8687, 0.1252, 0.9855], ["O", 0.8874, 0.5554, 0.0533], ["O", 0.0767, 0.631, 0.221], ["Zr", 0.9933, 0.3952, 0.4973], ["Zr", 0.8747, 0.9315, 0.2327], ["O", 0.4536, 0.0424, 0.9061], ["O", 0.258, 0.0928, 0.0604], ["O", 0.9256, 0.7561, 0.3526], ["Zr", 0.5298, 0.6955, 0.6156], ["Zr", 0.0353, 0.6389, 0.6756], ["O", 0.8609, 0.7524, 0.6948], ["Zr", 0.1526, 0.0603, 0.1952], ["O", 0.5053, 0.6642, 0.7985], ["O", 0.5145, 0.8789, 0.3523], ["Zr", 0.159, 0.4606, 0.2653], ["O", 0.9682, 0.0806, 0.1434], ["O", 0.6869, 0.5956, 0.6553], ["O", 0.4546, 0.6372, 0.2716], ["O", 0.9203, 0.0186, 0.8297], ["Zr", 0.8886, 0.6036, 0.2182], ["Zr", 0.4043, 0.9396, 0.0569], ["O", 0.5637, 0.8345, 0.0884], ["O", 0.4362, 0.1714, 0.3675], ["O", 0.2067, 0.5972, 0.4005], ["O", 0.6862, 0.174, 0.9294], ["O", 0.723, 0.6971, 0.9098], ["Zr", 0.835, 0.1366, 0.5131], ["O", 0.2589, 0.4393, 0.1194], ["O", 0.7391, 0.5556, 0.3075], ["O", 0.224, 0.1175, 0.3571], ["Zr", 0.3601, 0.3202, 0.7624], ["Zr", 0.593, 0.5553, 0.9329], ["O", 0.5125, 0.0924, 0.1345], ["O", 0.0998, 0.4217, 0.935], ["O", 0.7799, 0.7605, 0.1595], ["O", 0.1491, 0.3417, 0.4228], ["O", 0.8767, 0.2635, 0.8267], ["O", 0.1167, 0.4939, 0.6042], ["Zr", 0.7984, 0.9339, 0.7329], ["O", 0.0612, 0.8969, 0.2404], ["Zr", 0.818, 0.762, 0.4993], ["Al", 0.7043, 0.8312, 0.01], ["O", 0.973, 0.2337, 0.6029], ["Zr", 0.6116, 0.7208, 0.2554], ["O", 0.1127, 0.2623, 0.1856], ["Zr", 0.9264, 0.4266, 0.9332], ["O", 0.0533, 0.1676, 0.944], ["O", 0.3452, 0.6858, 0.5869], ["O", 0.805, 0.9541, 0.0511], ["Zr", 0.5352, 0.2239, 0.5321], ["O", 0.1737, 0.7222, 0.7626], ["O", 0.6618, 0.1094, 0.431], ["Zr", 0.4323, 0.4932, 0.1626], ["O", 0.8413, 0.3052, 0.4189], ["O", 0.2017, 0.2455, 0.7739], ["O", 0.3576, 0.2871, 0.944], ["O", 0.5914, 0.3467, 0.3902], ["O", 0.6801, 0.3311, 0.6022], ["O", 0.9731, 0.4351, 0.2986], ["O", 0.6385, 0.8668, 0.6026], ["Al", 0.6162, 0.9488, 0.4588], ["O", 0.3277, 0.4933, 0.7277], ["O", 0.5011, 0.5228, 0.5315], ["Zr", 0.6841, 0.488, 0.4763], ["O", 0.5069, 0.1969, 0.7214], ["O", 0.1383, 0.0027, 0.6899], ["O", 0.8619, 0.9475, 0.5579], ["Zr", 0.6977, 0.2897, 0.7813], ["O", 0.7446, 0.467, 0.8515], ["O", 0.9355, 0.5581, 0.7956], ["Zr", 0.051, 0.15, 0.7602], ["O", 0.737, 0.8816, 0.3655]]}, "run_times": ["r²SCAN and HSE06 on the channel's crystal in our DFT code (8 atoms): 8 s on 16 vCPUs (Intel Xeon).", "melt, quench and vibrations of the glass with PET-MAD, 6 runs (103 atoms): 2,084 to 2,220 s each on 4 vCPUs (AMD EPYC).", "r²SCAN relaxation of the glass in our DFT code, 6 runs (103 atoms): 127 to 911 s each on 16 vCPUs (AMD EPYC, Intel Xeon).", "levels of the glass in our DFT code, once with HSE06 and twice with dielectric-dependent PBE0, 6 runs (103 atoms): 203 to 425 s each on 16 vCPUs (AMD EPYC, Intel Xeon).", "melt and quench of the insulator on the channel with PET-MAD, 10 runs (283 atoms): 1,356 to 1,946 s each on 16 vCPUs (AMD EPYC).", "r²SCAN relaxation of the stack in our DFT code, 10 runs (379 atoms): 182 to 670 s each on 16 vCPUs (AMD EPYC, Intel Xeon)."]}